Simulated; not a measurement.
{"formula": "Sc3Fe2Zn", "space_group": "P4/mmm", "property": "plasma frequency and Fermi velocity", "method": {"name": "r²SCAN", "program": "The DFT code and BoltzTraP2 26.3.1", "known_error": "In our tests on 28 metals, its plasma frequencies missed the measured ones by 13% in the median and were mostly too high, most of all in the magnets Fe and FeSn, at 1.7 and 2.6 times the measured."}, "notes": ["BoltzTraP2 interpolated the bands from 1200 irreducible k-points. The sums over the Fermi surface are at 300 K, without spin–orbit coupling. The plasma frequency is Drude's, unscreened. All electrons are taken to have one mean free path λ, which isn't calculated. Correlations that make electrons heavier are left out.", "These are the figures of the magnetic order that is given, and can change much with that order.", "The remaining notes are on the crystal's structure and ground state.", "r²SCAN puts the magnetic metals Cr, Fe and Co too low in energy beside many of their compounds, so one that has been made can seem unstable, most of all where that element is among its competing phases.", "r²SCAN can give a metal moments that are too large, or that the real one lacks, and can choose the wrong order."], "caution": "The crystal's structure or ground state is in some doubt; see the notes after the results.", "structure": {"cell": {"a": 3.348, "c": 9.393}, "sites": [["Sc", "1a", 0, 0, 0], ["Sc", "2g", 0, 0, 0.3201], ["Fe", "2h", 0.5, 0.5, 0.1417], ["Zn", "1d", 0.5, 0.5, 0.5]], "relaxed_in": "r²SCAN", "starting_structure": "a calculated one from the Alexandria database"}, "values": {"plasma_frequency_eV": 4.15, "rms_fermi_velocity_1e5_m_per_s": 4.44, "resistivity_times_mean_free_path_1e-16_ohm_m2": 13.9, "lowest_plasma_frequency_eV": 3.42, "highest_plasma_frequency_eV": 4.48, "resistivity_times_mean_free_path_along_best_axis_1e-16_ohm_m2": 11.7, "resistivity_times_mean_free_path_along_worst_axis_1e-16_ohm_m2": 22.3, "spin_polarisation_of_current_percent": 61}, "ground_state": {"method": "r²SCAN", "program": "dft", "energy_above_hull_meV_per_atom": 130, "magnetic_order": "ferromagnetic", "kind_of_order_is_decided_in_this_method": false}, "notes_on_the_results": {"notes": ["The plasma frequency is 4.48 eV in the ab plane and 3.42 along c, with a root mean square of 4.15.", "The resistivity times λ is 11.7 × 10⁻¹⁶ Ω m² in the ab plane and 22.3 along c, with a harmonic mean of 13.9.", "The mean plasma frequency is 3.72 eV for the majority spin and 1.84 eV for the minority spin, which add in squares. In these sums the two spins have 0.32 and 0.26 states per eV and atom, with root-mean-square velocities of 5.36 and 2.94 × 10⁵ m/s. With one relaxation time, the current's spin polarisation is 61%, in favour of the majority spin.", "The remaining notes are on the crystal's structure and ground state.", "The magnetic order is undecided, since the lowest states are too close to rank with confidence."]}, "run_times": {"this_property": ["r²SCAN single point with band energies, 8 runs (6 atoms, 968 k-points, spin-polarised): from 8 s (bands at 320 k-points) to 25 s (bands at 600 k-points) on 16 vCPUs, summing to 2.0 min.", "BoltzTraP2, band interpolation and Boltzmann transport, 4 runs (6 atoms, 14 bands): from 16 s (84 irreducible k-points) to 25 s (1,200 irreducible k-points) on 4 vCPUs (Intel Xeon), summing to 79 s.", "Together these used 38 vCPU-minutes."]}}